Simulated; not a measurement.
{"formula": "MoBr4", "space_group": "Cmc2_1", "property": "magnetic ground state among collinear orders", "method": {"name": "r²SCAN+U+rVV10 (U = 2.7 eV on Mo)", "program": "dft", "known_error": "On oxides and halides with a U in our tests, it told rightly whether a magnet has a net moment or is an antiferromagnet in 158 of 184, missed measured ordered moments by 0.3 μB on average, and gave an order to 10 of 11 that really have none. Its competing phases and elements may have used any of our builds. Put on one zero, their energies agreed within 0.13 meV per atom in nine of ten, but about one magnetic run in fifty ended in another state."}, "notes": ["The moments are spins alone, and a site's is that within a sphere whose radius is about 0.4 of its atom's shortest bond. That holds only a third to three quarters of a 4d or 5d ion's spin.", "A label such as Mo1 counts that element's sites, in the structure's order.", "With a U, an order of the d orbitals can distort a crystal far more than it really does."], "caution": "Some of these results are doubtful; see the notes after them.", "values": {"magnetic_order": "ferromagnetic", "kind_of_order_is_decided_in_this_method": false, "net_moment_μB_per_formula_unit": 2.0, "magnetisation_T": 0.16, "site_moments_μB": {"Mo1": 1.9, "Mo2": 1.69, "Br1": -0.13, "Br4": -0.12, "Br2": -0.13, "Br3": -0.12}, "list_of_orders": [{"order": "parallel spins", "energy_meV_per_magnetic_atom": 0}, {"order": "spins opposed in none of the Mo1–Mo2 pairs at 3.76 Å, none at 6.04 Å, all at 7.04 Å and all of the Mo2–Mo2 pairs at 7.09 Å", "energy_meV_per_magnetic_atom": 4.2}, {"order": "spins opposed in none of the Mo1–Mo2 pairs at 3.76 Å, all at 6.04 Å, none at 7.04 Å and all of the Mo2–Mo2 pairs at 7.09 Å", "energy_meV_per_magnetic_atom": 8.6}, {"order": "spins opposed in all of the Mo1–Mo2 pairs at 3.76 Å, all at 6.04 Å, none at 7.04 Å and all of the Mo2–Mo2 pairs at 7.09 Å", "energy_meV_per_magnetic_atom": 33}]}, "structure": {"cell": {"a": 7.525, "b": 12.089, "c": 12.777}, "sites": [["Mo", "4a", 0, 0.1274, 0.7603], ["Mo", "4a", 0, 0.373, 0.2605], ["Br", "4a", 0, 0.004, 0.9167], ["Br", "4a", 0, 0.2511, 0.6041], ["Br", "4a", 0, 0.2518, 0.1043], ["Br", "4a", 0, 0.4978, 0.4144], ["Br", "8b", 0.2479, 0.2531, 0.3458], ["Br", "8b", 0.2492, 0.4928, 0.1747]], "relaxed_in": "r²SCAN+U+rVV10 (U = 2.7 eV on Mo)", "starting_structure": "a calculated one from the Open Quantum Materials Database"}, "ground_state": {"method": "r²SCAN+U+rVV10", "program": "dft", "energy_above_hull_meV_per_atom": 104}, "notes_on_the_results": {"notes": ["By their coarse meshes of k-points, the list's energies can be several meV off.", "The crystal's structure is within 0.1 Å of space group Pmc2_1.", "Another structure of this formula, one built by analogy with a form of MoCl₄, in space group P2/c, lies 23 meV per atom below the crystal.", "The magnetic order is undecided, since the lowest states are too close to rank with confidence. One of them has opposed spins and no net moment, and the values are for another.", "This is the lowest state found from 21 collinear starts. The list's distances and energies, per Mo, are from rougher runs with fewer k-points, on the structure relaxed from parallel spins. With the two compared states relaxed and with the full k-points, the best other state of short period lies 3.9 meV per Mo higher. An order that turns over less often, as with two layers up and two down, or unevenly, as with one spin in four, lies closer to parallel spins, at +1.8 meV per Mo with the full k-points, but isn't counted as the best other state. The gap depends on the order: in r²SCAN+U+rVV10 and on the same k-points, another state, with opposed spins and no net moment, has a gap of 0.27 eV. The list leaves out further states, from +9.3 up.", "The electrons with a U may settle in several states, and this is the lowest that a search found in this cell. The orbitals with a U have less symmetry than the starting structure, and the atoms were free to follow. A run that starts from free atoms' orbitals, with high parallel spins, ends instead in another metallic state. That lies 17 meV per atom above the lowest state that a search of the orbitals finds, with both on a starting guess that a learned potential had relaxed and DFT hadn't.", "A U works against bonds between atoms of Mo or W, and favours moments in their place. In our tests the U stretched the Mo–Mo pairs of four halides 0.6 to 0.7 Å beyond their measured lengths, which r²SCAN alone missed by 0.2 to 0.3. It stretched two other crystals' by 0.2, and left several as they were. In this crystal, atoms of Mo or W have moments, and their polyhedra share edges or faces. Not all such neighbours really bond. But if these do, their moments, their couplings and the gap may be false, and a form with shorter bonds may be more stable.", "The gap in r²SCAN+U+rVV10 may be too narrow, but a U on Mo or W can also open a gap in a crystal that is really a metal."]}}